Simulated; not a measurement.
{"title": "A matched pair for the selective deposition of Mo: Mo(cht)(CO)₃, with no inhibitor, on Mo(110) and on SiOCH", "precursor": "Mo(cht)(CO)₃ [tricarbonyl(cycloheptatriene)molybdenum]", "co-reactant": "H₂ [hydrogen]", "series": ["Selective deposition: each precursor, with no inhibitor, on two surfaces. The first is bare Mo(110), and the second is methylated amorphous SiO₂ (a model of SiOCH), with 2.8 Si–CH₃ and 1.4 OH per nm²", "Selective deposition: Mo(cht)(CO)₃ [tricarbonyl(cycloheptatriene)molybdenum], with no inhibitor, on two surfaces. The first is bare Mo(110), and the second is each member in turn"], "method": "Plane-wave PAW DFT, on periodic slabs. Learned potentials quenched any glass and proposed the poses and paths, and r²SCAN+rVV10 refined the lowest, so it gives the structures, bond lengths and charges. The other functionals' energies are single points on those structures, with hybrids only where the slab has a gap. A lower pose or path may exist, and only a few sorts of first reaction were searched.", "known_errors": "Such calculations failed our test of whether they predict a measured selectivity. A kinetic rule, which we fixed beforehand, turned their energies into a call of growth on one surface, on the other, or with no selectivity. It was right for 22 of 50 published cases (44%), where always saying “no selectivity” is right for 25. Of the 25 selective cases it got 6 and had 3 backwards, and it called 9 of the other 25 selective. Where all the functionals agreed it was right for 19 of 38. On 24 further cases it got 11, as does that same guess. This tests the slabs, the energies and that rule together, and says nothing of any one energy's accuracy. The simpler comparisons of rates that are given here weren't tested themselves, and neither they nor the methods' agreement should be read as a forecast of whether or where a film grows. Each surface is one small, ideal patch, which is taken to stay as it is. A rate is that of the most reactive site that was found, however scarce, so a face with few such sites can seem as reactive as one with many. Steps, grain boundaries, dirt, later reactions, the precursor's decomposition in the gas and the growth of nuclei are left out, so a ratio of first steps' rates isn't a film's selectivity. This method's transition states missed our check against measurements: r²SCAN+rVV10 put 18 of 19, mostly of small molecules on silicon and metals, lower against the gas than experiments do, and was off by 0.38 eV on average (76% of their mean size, or 3.7 decades in a rate at 250 °C), and rev-vdW-DF2 by 0.30 eV (59%). A second check judged r²SCAN+rVV10's mean errors by pass marks that we fixed beforehand. Its measurements are mostly of small molecules, and its desorptions mostly of weakly bound ones, near 200 K. The 55 free-energy barriers to desorption from metals were 22% off, mostly too high, which passes, but is no better than guessing one value for all (rev-vdW-DF2 was 30% off, mostly too low, and misses). Without Au and Ag r²SCAN+rVV10's error is 32%, which would miss. The 31 on bare oxides and graphite were 18% off, which passes (rev-vdW-DF2 was 29% off, and misses). The 20 prefactors of desorption were 1.5 decades off, mostly too high, which only just passes, but is no better than guessing one value for all. The 16 free-energy barriers to a first reaction on metals were 26% off, mostly too low, which misses (rev-vdW-DF2 was 26% off, mostly too low, and misses). The 14 free-energy barriers to a layer's decomposition on metals were 51% off, mostly too high, which misses, and is no better than guessing one value for all (rev-vdW-DF2 was 50% off, and misses). The worst was four times too high, in a perfect layer that left its fragments no free site, and 3 more layers gave no value. The 10 chances that a precursor reacts at a collision were 4.2 decades off, too high in 8, which misses, and is no better than guessing one value for all (rev-vdW-DF2 was 4.0 decades off, too high in 8, and misses). About half of those references are our estimates from the dose that saturates a face, whereas the calculation is for its best site. The 12 chances that H₂ or CH₄ reacts at a collision with a metal were 1.6 decades off, too high in 12, which passes (rev-vdW-DF2 was 1.0 decades off, too high in 10, and passes). The 43 full layers' densities were 27% off, which misses. On metals the outcome was right for 42 of 43 molecules that react on heating, and 18 of 27 that leave whole, which misses. Another 5 of its slowest cases hadn't ended. No rate was checked for a precursor of Mo, Ru or Hf, on a native oxide, or for any precursor on a layer. The SiOCH slab may not be in its lowest form. ", "definitions": "Energies are electronic ones, in eV, with no zero-point term. A binding energy, a top and a reaction energy count from the surface and the molecule apart, and are negative where they lie lower. A reaction's top is its highest saddle, or what stands in for one, and its products may lie higher still. Its barrier is that top above the whole molecule's bound state, as it's given. No barrier was searched between that state and the gas or a path's start, so the desorption barrier is taken as the binding's size. A reaction's values are those of the site where its path was followed, and its product may lie lower at another. A table of the fastest reaction's rates takes each method's own fastest at each temperature. A star marks what is bound to the surface, and ·H a molecule or ligand that has taken up a hydrogen.", "rates": {"about": "Rates are by transition-state theory, from each named method's energies on r²SCAN+rVV10's structures, with a value for each temperature. The spread is the range of the methods' logarithms. rev-vdW-DF2 and optB88-vdW are close kin, so their agreement shows little. Gases are ideal, with their translation, rigid rotation, symmetry number and spin. Calculated vibrations are r²SCAN+rVV10's harmonic ones, of the whole molecule and of the surface's light atoms that it engages. A small imaginary one counts as real, and any under 50 cm⁻¹ is raised to that. Estimated vibrations come from a rule of ours, which turns a gas's rigid motions into soft vibrations and is fitted to calculated ones, so their prefactors are only typical ones. On 919 calculated states, most of them outside that fit, it misses the free energy's thermal part by 12% on average (about 13-fold in a rate at 280 °C), and by far more with bulky ligands, so it's shifted to match a like calculated state where there is one. Where H₂ meets a precursor's fragment, the estimate for a top or an added product is instead the median of the like calculated ones, which misses those by 7% on average. Every site is taken to cover 0.2 nm², to match the calculated one, to ignore its neighbours and to trap each molecule that strikes it while it's empty. Desorption follows from that by detailed balance. “At once” marks a constant over kT/h, about 10¹³ s⁻¹, where this theory fails and no spread is given. A reaction's rate is how fast an unreacted site is converted for good, if that were its only reaction. A product can fall back until its by-product leaves, or until a further step uses it up, which is assumed to take a second. Only the time that a site spends unreacted is counted, so a rate can exceed that step's. An H atom that splits off an arriving molecule on a metal is assumed not to return. The rate includes the wait for a molecule, so it can't exceed the collisions, and methods that all reach that limit may still differ on the barrier. Tunnelling, other conformers and a weakly bound molecule's free gliding are left out, so the spread isn't the whole error. These are single steps on an ideal face, and not rates of growth.", "celsius": [150, 250, 350], "pressures_Pa": {"precursor": 10, "co-reactant": 100}}, "surfaces": {"Mo(110)": {"is": "bare Mo(110)", "work_function_eV": {"r²SCAN+rVV10": 4.74}}, "SiOCH": {"is": "methylated amorphous SiO₂ (a model of SiOCH), with 2.8 Si–CH₃ and 1.4 OH per nm²", "note": "This is one patch of 1.5 nm² of one glass, whose sites differ from each other and from other patches'. It has strained small rings, and hollows about 5 Å deep. Its methyls are all on top, where a real low-k film also has them inside, and often pores.", "slab's_band_edges_from_the_vacuum_eV": {"r²SCAN+rVV10": {"highest_filled": -7.73, "lowest_empty": -1.43}, "HSE06-D3(BJ)": {"highest_filled": -8.57, "lowest_empty": -1.24}}}}, "precursor_on_the_clean_surfaces": {"Mo(110)": {"cell": "1.12 nm², 64 atoms before the gas, 3×3 k-points and 540 eV", "doubts": ["Some of these results are doubtful; see the notes after them."], "whole_molecule": {"held_by": "4 bonds between its Mo and the face's Mo, 10 bonds between its C and the face's Mo and 4 bonds between its O and the face's Mo", "shortest_distances_Å": {"its Mo to the face's Mo": 2.72, "its C to the face's Mo": 2.2, "its O to the face's Mo": 2.12}, "its_most_stretched_bond": "Mo–C, by 48%", "bader_charge_of_the_bound_molecule_e": -2.9, "binding_energy_eV": {"r²SCAN+rVV10": -5.95, "rev-vdW-DF2": -5.33, "optB88-vdW": -4.95, "spread": "1.00 eV (17%)"}, "vibrations": "calculated", "desorption": {"log10_prefactor_per_second_at_250_C": 20.7, "log10_rate_constant_per_second": {"r²SCAN+rVV10": [-52.1, -38.1, -28.7], "rev-vdW-DF2": [-44.7, -32.1, -23.7], "optB88-vdW": [-40.2, -28.5, -20.6], "spread": [11.9, 9.6, 8.1]}}}, "fastest_reaction_by_r²SCAN+rVV10_at_250_C": {"equation": "Mo(cht)(CO)₃ → Mo(cht)(CO)₂* + CO*", "doubts": ["Some of these results are doubtful; see the notes after them."], "sort": "scission of its Mo–CO bond", "lengths_at_its_top_Å": {"Mo–C, parting": 2.58}, "bader_charge_of_the_gas's_atoms_at_its_end_e": -3.26, "barrier_eV": {"r²SCAN+rVV10": 0.34, "rev-vdW-DF2": 0.39, "optB88-vdW": 0.3, "spread": "0.09 eV (26%)"}, "top_eV": {"r²SCAN+rVV10": -5.6, "rev-vdW-DF2": -4.94, "optB88-vdW": -4.64, "spread": "0.96 eV (17%)"}, "reaction_energy_eV": {"r²SCAN+rVV10": -6.26, "rev-vdW-DF2": -5.57, "optB88-vdW": -5.29, "spread": "0.97 eV (15%)"}, "vibrations": "calculated", "log10_prefactor_per_second_at_250_C": 12.4, "notes_on_the_results": {"doubts": ["By r²SCAN+rVV10 at 250 °C its product mostly falls back, so its rate rests on the assumed further step, and would be higher if that is quicker, as when its parts move apart on the metal or one of them desorbs.", "One of its bonds parts where no saddle was located, so its saddle is that of another stage.", "Its reaction energy is that of a lower form of the product, to which no way was calculated."]}}, "log10_rate_of_the_fastest_reaction_per_site_per_second": {"r²SCAN+rVV10": [2.4, 2.0, 1.6], "rev-vdW-DF2": [1.5, 1.2, 1.0], "optB88-vdW": [2.7, 2.2, 1.8], "spread": [1.2, 1.0, 0.8]}, "notes_on_the_results": {"doubts": ["The bound molecule has a bond far longer than in the gas (Mo–C, by 48%), so it's only loosely called whole. Its binding, and the barriers that count from it, are those of a molecule that has already opened or partly come apart."]}}, "SiOCH": {"cell": "1.45 nm², 109 atoms before the gas, 1×1 k-points and 540 eV", "doubts": ["The loss of its triene wasn't among the sorts that were searched, and might be faster than any that is given."], "whole_molecule": {"held_by": "1 hydrogen bond between its O and the face's H", "shortest_distances_Å": {"its O to the face's H": 1.93}, "bader_charge_of_the_bound_molecule_e": 0.02, "binding_energy_eV": {"r²SCAN+rVV10": -0.82, "rev-vdW-DF2": -0.72, "optB88-vdW": -1.0, "HSE06-D3(BJ)": -0.9, "ωB97M-V": -0.85, "spread": "0.28 eV (34%)"}, "vibrations": "calculated", "desorption": {"log10_prefactor_per_second_at_250_C": 18.5, "log10_rate_constant_per_second": {"r²SCAN+rVV10": [10.0, 11.7, 12.8], "rev-vdW-DF2": [11.2, 12.6, "at once"], "optB88-vdW": [8.0, 10.0, 11.4], "HSE06-D3(BJ)": [9.1, 10.9, 12.1], "ωB97M-V": [9.7, 11.4, 12.5], "spread": [3.2, 2.6, null]}}}, "fastest_reaction_by_r²SCAN+rVV10_at_250_C": {"equation": "O–H* + Mo(cht)(CO)₃ → O–Mo(CO)₃(cht·H)*", "doubts": ["Some of these results are doubtful; see the notes after them."], "sort": "addition of the face's O–H to its cht ligand and its Mo", "lengths_at_its_top_Å": {"O–H, parting": 1.24, "H–C, forming": 1.37, "Mo–O, forming": 2.2}, "bader_charge_of_the_gas's_atoms_at_its_end_e": 0.67, "barrier_eV": {"r²SCAN+rVV10": 0.86, "rev-vdW-DF2": 0.88, "optB88-vdW": 0.88, "HSE06-D3(BJ)": 1.0, "ωB97M-V": 1.13, "spread": "0.27 eV (31%)"}, "top_eV": {"r²SCAN+rVV10": 0.04, "rev-vdW-DF2": 0.16, "optB88-vdW": -0.12, "HSE06-D3(BJ)": 0.1, "ωB97M-V": 0.28, "spread": "0.40 eV"}, "reaction_energy_eV": {"r²SCAN+rVV10": -0.65, "rev-vdW-DF2": -0.48, "optB88-vdW": -0.81, "HSE06-D3(BJ)": -0.64, "ωB97M-V": -0.79, "spread": "0.33 eV (51%)"}, "vibrations": "calculated", "log10_prefactor_per_second_at_250_C": 11.9, "notes_on_the_results": {"doubts": ["By r²SCAN+rVV10 at 250 °C its product mostly falls back, so its rate rests on the assumed further step, and would be higher if that is quicker.", "Another proposed path, which might be lower, came to nothing in DFT.", "A path with a saddle 0.11 eV lower was passed over, for its poorer product or its other stages."]}}, "log10_rate_of_the_fastest_reaction_per_site_per_second": {"r²SCAN+rVV10": [-8.5, -9.8, -9.3], "rev-vdW-DF2": [-10.5, -11.4, -10.3], "optB88-vdW": [-6.6, -8.2, -8.0], "HSE06-D3(BJ)": [-8.6, -9.8, -9.1], "ωB97M-V": [-6.8, -8.4, -8.0], "spread": [3.9, 3.2, 2.3]}, "other_reactions": [{"equation": "Mo(cht)(CO)₃ → Mo(cht)(CO)₂* + CO", "r²SCAN+rVV10": {"top_eV": 0.92, "reaction_energy_with_the_by_product_in_the_gas_eV": 0.99}}]}}, "co_reactant_on_the_clean_surface": {"Mo(110)": {"cell": "1.12 nm², 64 atoms before the gas, 3×3 k-points and 510 eV", "whole_molecule": {"held_by": "2 bonds between its H and the face's Mo", "shortest_distances_Å": {"its H to the face's Mo": 1.88}, "its_most_stretched_bond": "H–H, by 17%", "bader_charge_of_the_bound_molecule_e": -0.17, "binding_energy_eV": {"r²SCAN+rVV10": -0.5, "rev-vdW-DF2": -0.4, "optB88-vdW": -0.35, "spread": "0.15 eV (30%)"}, "vibrations": "calculated", "desorption": {"log10_prefactor_per_second_at_250_C": 14.5, "log10_rate_constant_per_second": {"r²SCAN+rVV10": [9.2, 10.2, 10.9], "rev-vdW-DF2": [10.3, 11.1, 11.7], "optB88-vdW": [10.9, 11.6, 12.1], "spread": [1.7, 1.4, 1.2]}}}, "fastest_reaction_by_r²SCAN+rVV10_at_250_C": {"equation": "H₂ → H* + H*", "sort": "scission of its H–H bond", "lengths_at_its_top_Å": {"H–H, parting": 1.06}, "bader_charge_of_the_gas's_atoms_at_its_end_e": -0.98, "barrier_eV": {"r²SCAN+rVV10": 0.05, "rev-vdW-DF2": 0.07, "optB88-vdW": 0.08, "spread": "0.03 eV"}, "top_eV": {"r²SCAN+rVV10": -0.45, "rev-vdW-DF2": -0.34, "optB88-vdW": -0.27, "spread": "0.18 eV (40%)"}, "reaction_energy_eV": {"r²SCAN+rVV10": -1.62, "rev-vdW-DF2": -1.41, "optB88-vdW": -1.33, "spread": "0.29 eV (18%)"}, "vibrations": "calculated"}, "log10_rate_of_the_fastest_reaction_per_site_per_second": {"r²SCAN+rVV10": [6.3, 6.2, 6.2], "rev-vdW-DF2": [6.3, 6.2, 6.1], "optB88-vdW": [6.2, 6.2, 6.1], "spread": [0.1, 0.0, 0.1]}}}, "co_reactant_on_what_the_precursor_leaves_at_250_C": {"SiOCH": {"the_fragment": "It's the product of O–H* + Mo(cht)(CO)₃ → O–Mo(CO)₃(cht·H)*. The fragment is taken as given. By r²SCAN+rVV10 at 250 °C and 10 Pa it forms at 10^-2.8 s⁻¹ for each site, and falls back at 10^7.0 s⁻¹. That first reaction has doubts of its own. ·H₂ marks a ligand that has taken up two hydrogens. An atom that is called the face's may be the fragment's.", "cell": "1.45 nm², 131 atoms before the gas, 1×1 k-points and 540 eV", "doubts": ["Some of these results are doubtful; see the notes after them."], "whole_molecule": {"held_by": "no bond or hydrogen bond, going by distances", "shortest_distances_Å": {"its H to the face's H": 2.37}, "bader_charge_of_the_bound_molecule_e": 0.0, "binding_energy_eV": {"r²SCAN+rVV10": -0.07, "rev-vdW-DF2": -0.08, "optB88-vdW": -0.1, "HSE06-D3(BJ)": -0.09, "ωB97M-V": -0.08, "spread": "0.03 eV"}, "vibrations": "calculated", "desorption": {"log10_rate_constant_per_second": {"r²SCAN+rVV10": ["at once", "at once", 13.1], "rev-vdW-DF2": ["at once", 13.0, 13.0], "optB88-vdW": [12.7, 12.8, 12.8], "HSE06-D3(BJ)": [12.8, 12.9, 12.9], "ωB97M-V": ["at once", 12.9, 12.9], "spread": [null, null, 0.3]}}}, "fastest_reaction_by_r²SCAN+rVV10_at_250_C": {"equation": "Mo(CO)₃(cht·H)* + H₂ → Mo(CO)₂(cht·H)(H₂)* + CO", "doubts": ["Some of these results are doubtful; see the notes after them."], "sort": "displacement of the fragment's CO", "lengths_at_its_top_Å": {"Mo–C, parting": 6.52, "Mo–H, forming": 2.54}, "barrier_eV": {"r²SCAN+rVV10": 0.96, "rev-vdW-DF2": 0.94, "optB88-vdW": 0.88, "HSE06-D3(BJ)": 0.81, "ωB97M-V": 0.67, "spread": "0.29 eV (30%)"}, "top_eV": {"r²SCAN+rVV10": 0.89, "rev-vdW-DF2": 0.86, "optB88-vdW": 0.77, "HSE06-D3(BJ)": 0.72, "ωB97M-V": 0.58, "spread": "0.31 eV (35%)"}, "reaction_energy_with_the_by_product_in_the_gas_eV": {"r²SCAN+rVV10": 1.03, "rev-vdW-DF2": 1.01, "optB88-vdW": 1.07, "HSE06-D3(BJ)": 0.88, "ωB97M-V": 0.72, "spread": "0.35 eV (34%)"}, "desorption_barrier_of_the_by_product_eV": {"r²SCAN+rVV10": 0.21, "rev-vdW-DF2": 0.19, "optB88-vdW": 0.3, "HSE06-D3(BJ)": 0.25, "ωB97M-V": 0.23, "spread": "0.11 eV (52%)"}, "vibrations": "calculated and estimated", "log10_prefactor_per_second_at_250_C": 13.9, "notes_on_the_results": {"doubts": ["Its top has no imaginary vibration among the atoms that were moved, so it's very flat, or needs more of the face to move."]}}, "log10_rate_of_the_fastest_reaction_per_site_per_second": {"r²SCAN+rVV10": [-5.3, -3.1, -1.5], "rev-vdW-DF2": [-5.2, -3.0, -1.5], "optB88-vdW": [-5.7, -3.3, -1.7], "HSE06-D3(BJ)": [-3.5, -1.5, -0.2], "ωB97M-V": [-1.6, 0.0, 1.0], "spread": [4.1, 3.3, 2.7]}, "other_reactions": [{"equation": "Mo(CO)₃(cht·H)* + H₂ → MoH(CO)₃* + cht·H₂", "doubts": ["Some of these results are doubtful; see the notes after them."], "r²SCAN+rVV10": {"top_eV": 0.96, "reaction_energy_with_the_by_product_in_the_gas_eV": 0.82, "the_same_with_the_product_settled_to_a_lower_form_which_the_rates_do_not_use_eV": 0.61}, "notes_on_the_results": {"doubts": ["A stretch of its way has no located saddle, and a higher one may lie there."]}}, {"equation": "Mo(CO)₃(cht·H)* + H₂ → MoH(CO)₃(cht·H)* + H*, with that H on an atom that held the fragment, and then MoC₁₀H₁₀O₃ leaves to the gas", "doubts": ["Some of these results are doubtful; see the notes after them."], "r²SCAN+rVV10": {"top_eV": 0.97, "reaction_energy_with_the_by_product_in_the_gas_eV": 0.3}, "notes_on_the_results": {"doubts": ["A stretch of its way has no located saddle, and a higher one may lie there.", "Its by-product was taken away and the rest relaxed. A short scan of any bond that held it met nothing harder than the reaction itself, but no saddle was searched for, so the rate is an upper limit."]}}], "notes_on_the_results": {"doubts": ["D3's coefficients for Mo switch near these structures, by a step of about 0.10 eV for each such atom, so HSE06-D3(BJ)'s values are less sure."]}}}, "comparison": {"about": "These are calculated steps on ideal slabs, and no forecast of whether or where a film grows, even where the methods agree. A rule that we built on such steps called 22 of 50 published cases of selective deposition rightly (44%), where always saying “no selectivity” gets 25. What follows comes from the same states as the rates above. The precursor's uptake is how often an empty site gains it for at least a second. Where the bound molecule stays that long, every collision is assumed to count, less any that a calculated saddle before that state turns back. Otherwise it's the collisions times the chance of its likeliest reaction that leaves its central atom there. It has a range where a product can fall back or carry that atom off, or where the whole molecule, if it ignored its neighbours, would fill most sites but leaves within a second, as the further step that uses that state up takes a second or no time. Where r²SCAN+rVV10 has a by-product leave within that second, its calculated exit is the further step, and gives no range.", "log10_of_the_precursor's_uptake_on_Mo(110)_over_that_on_SiOCH": {"r²SCAN+rVV10": ["7.0 to 12.7", "7.0 to 13.9", "6.9 to 13.4"], "rev-vdW-DF2": ["8.4 to 14.7", "8.1 to 15.5", "7.8 to 14.4"], "optB88-vdW": ["5.1 to 10.8", "5.4 to 12.3", "5.6 to 12.1"], "spread": [3.9, 3.2, 2.3]}, "at_250_C": "By r²SCAN+rVV10, on Mo(110) the precursor binds by 5.9 eV and stays, and is assumed to be taken up at every collision, which is an upper limit, as any barrier on its way in is left out. On Mo(110) its bound state already has a bond far longer than in the gas, and so is partly reacted. On SiOCH the precursor is taken up by reacting (O–H* + Mo(cht)(CO)₃ → O–Mo(CO)₃(cht·H)*), at about 10^-10 s⁻¹, or at about 10^-3 s⁻¹ if that product, which can fall back, is used up at once. On SiOCH that reaction may have an easier way than the one that is given, so the rate may be too low. Its calculated uptake is at least tenfold faster on Mo(110) by all 3 methods."}, "run_times": {"about": "Measured hours of all the calculations that this pair draws on, most of which other records share. A card is a GPU.", "programs": ["dft", "dft", "PET-MAD-S 1.6.0", "dft-python", "simple-dftd3 1.7"], "r²SCAN+rVV10": {"core_hours": 1028.17}, "rev-vdW-DF2": {"core_hours": 25.8}, "optB88-vdW": {"core_hours": 30.01}, "HSE06-D3(BJ)": {"core_hours": 48.29, "card_hours": 0.01}, "ωB97M-V": {"core_hours": 138.98, "card_hours": 0.01}, "searches, and other runs": {"core_hours": 265.11, "card_hours": 0.18}}}